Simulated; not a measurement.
{"formula": "CoTeO4", "space_group": "P2_1/c", "property": "refractive index and optical absorption", "method": {"name": "r²SCAN+U by independent particles, moved to HSE06's gap, without excitons, local fields, phonons or spin–orbit coupling", "program": "dft", "known_error": "We have no test on magnets, and in our tests on 54 other crystals with direct gaps over 1.2 eV, it missed the refractive index measured below the gap by 3% on average."}, "notes": ["In a magnet one shift for all transitions is crude, and those within an ion's own shell, which colour many such crystals, are missing. If p, d or f levels of Te form a band edge, spin–orbit coupling mixes them, which can brighten a weak or forbidden transition, though not one that parity forbids, and can shrink the spread between polarisations.", "The onsets share the error of HSE06's gap. In our tests on 44 magnetic insulators of 3d metals, HSE06 missed the measured gap, mostly an edge of absorption, by 0.7 eV on average, and was usually too wide.", "The remaining notes are on the crystal's structure and ground state.", "In our tests on oxides, the gap in r²SCAN with a U missed measured ones by 0.5 eV on average, and was about as often too wide as too narrow.", "r²SCAN+U can choose the wrong magnetic order, or give one to a crystal that really has none."], "caution": "Some of these results are doubtful; see the notes after them.", "values": {"refractive_index_at_long_wavelengths": 2.11, "electronic_permittivity": 4.46, "refractive_index_at_589_nm": 2.21, "refractive_index_at_589_nm_by_polarisation": {"at 16° from c": 2.16, "along b": 2.19, "at 38° from a": 2.28}, "birefringence_at_long_wavelengths": 0.121, "birefringence_at_589_nm": 0.123, "abbe_number": null, "onset_of_direct_absorption_at_1_per_μm_eV": 2.75, "onset_above_band_gap_eV": 0.74, "onset_of_direct_absorption_at_10_per_μm_eV": 3.48, "direct_absorption_at_589_nm_per_μm": 0.018, "efficiency_of_an_ideal_solar_cell_0.5_μm_thick_by_direct_absorption_percent": 7.7}, "structure": {"cell": {"a": 5.584, "b": 4.679, "c": 5.568, "beta": 112.35}, "sites": [["Co", "2a", 0, 0, 0], ["Te", "2d", 0.5, 0, 0.5], ["O", "4e", 0.1768, 0.1795, 0.3658], ["O", "4e", 0.3547, 0.7219, 0.6756]], "relaxed_in": "r²SCAN+U (U = 2.3 eV on Co)", "starting_structure": "a calculated one from the Materials Project"}, "ground_state": {"method": "r²SCAN+U", "program": "dft", "energy_above_hull_meV_per_atom": 0, "magnetic_order": "antiferromagnetic"}, "notes_on_the_results": {"notes": ["Every transition is moved up by 0.76 eV, which makes the least direct gap 2.01 eV, as in HSE06. That is also its band gap.", "The transition across r²SCAN+U's least direct gap is forbidden or nearly so: its Kane energy 2|p|²/m is under 0.01 eV. The first transition at that point whose mean Kane energy is 1 eV or more lies 1.13 eV higher.", "Direct absorption that is under 1 per μm, but can still matter in a thick piece, begins at the least direct gap of 2.01 eV.", "Some polarisation reaches 1 per μm at 2.67 eV, and at 2.83 eV all of them do, a spread of 0.16 eV. The first polarisation lies at 12° from a and the last at 42° from c, 82° apart.", "Up to 9 eV, the mean ε₂, smoothed, has peaks of 2.4 at 4.7 eV and 2.8 at 6.0 eV.", "Light of 589 nm lies above the direct gap, so the index there is the real part of a complex one, which we haven't tested and which can change fast with the wavelength. The mean index rises by 0.1003 from 656 to 486 nm, for an Abbe number of 12.1, which doesn't count, since the crystal absorbs at or near those wavelengths.", "Sunlight (AM1.5G) offers 14.4 mA/cm² above the band gap of 2.01 eV, of which a film 500 nm thick on a mirror, with no reflection at its front, absorbs 5.0. With only the radiative loss of a perfect absorber with that gap, a film's efficiency would be 7.7%."]}, "run_times": {"this_property": ["HSE06 single point with band energies (24 atoms, 24 k-points, bands at 5 k-points, spin-polarised): 78 s on 16 vCPUs (AMD EPYC).", "r²SCAN+U single point with independent-particle optics, 2 runs (24 atoms, 128 k-points, spin-polarised): 64 s (1 k-point for the optics, 50 empty bands) and 18 min (83 empty bands) on 16 vCPUs (AMD EPYC).", "Together these used 5.4 vCPU-hours."]}}